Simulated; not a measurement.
{"formula": "CaFeV(P2O7)2", "space_group": "P1", "property": "Bader charges", "method": {"name": "r²SCAN+U (U = 2.5 eV on Fe and 1 eV on V), with Bader's analysis of the density", "program": "our DFT code", "known_error": "In our tests on over 100 crystals, our DFT code's and VASP's mean charges of an element differed by 0.01 e in the median, and by about 0.3 e at most, in perchlorates, where our DFT code's match a calculation with all the electrons."}, "notes": ["Sites are numbered by element in the order of the structure's list, and are given only where an element's atoms differ by 0.05 e or more.", "A Bader charge is not an oxidation state: in a salt it's usually smaller, and in an alloy it also counts how the atoms share the space.", "Our own script averages the atoms' charges, and gives any maximum of the density on a bond between two like atoms of a non-metal or metalloid to those atoms.", "The remaining notes are on the crystal's structure and ground state.", "In our tests on oxides, the gap in r²SCAN with a U missed measured ones by 0.5 eV on average, and was about as often too wide as too narrow.", "r²SCAN+U can choose the wrong magnetic order, or give one to a crystal that really has none."], "caution": "The crystal's structure or ground state is in some doubt; see the notes after the results.", "values": {"mean_charges_e": {"Ca": 1.67, "Fe": 2.08, "V": 2.09, "P": 3.88, "O": -1.53}, "charges_of_unlike_sites_e": {"O1": -1.5, "O2": -1.53, "O3": -1.53, "O4": -1.6, "O5": -1.61, "O6": -1.49, "O7": -1.48, "O8": -1.55, "O9": -1.49, "O10": -1.51, "O11": -1.51, "O12": -1.52, "O13": -1.53, "O14": -1.54}, "mean_basin_volumes_Å3": {"Ca": 12.9, "Fe": 7.4, "V": 8.0, "P": 2.8, "O": 15.5}}, "structure": {"cell": {"a": 4.835, "b": 7.156, "c": 7.981, "alpha": 89.87, "beta": 89.5, "gamma": 72.67}, "sites": [["Ca", "1a", -0.0031, -0.0028, 0.0043], ["Fe", "1a", 0.5705, 0.4806, 0.0793], ["V", "1a", 0.0146, 0.0104, 0.5669], ["P", "1a", 0.0145, 0.6218, 0.836], ["P", "1a", 0.1871, 0.2522, 0.2711], ["P", "1a", 0.4065, 0.2356, 0.763], ["P", "1a", 0.5747, 0.8566, 0.3352], ["O", "1a", 0.0691, 0.2383, 0.4427], ["O", "1a", 0.1821, 0.6465, 0.9945], ["O", "1a", 0.1963, 0.1112, 0.7712], ["O", "1a", 0.2243, 0.4569, 0.7224], ["O", "1a", 0.3692, 0.0272, 0.2138], ["O", "1a", 0.3845, 0.3785, 0.2614], ["O", "1a", 0.4031, 0.8477, 0.4924], ["O", "1a", 0.5446, 0.235, 0.9353], ["O", "1a", 0.6256, 0.1777, 0.6243], ["O", "1a", 0.638, 0.681, 0.2215], ["O", "1a", 0.7466, 0.5644, 0.8777], ["O", "1a", 0.8468, 0.9179, 0.3616], ["O", "1a", 0.9602, 0.2911, 0.1321], ["O", "1a", 0.9462, 0.8155, 0.7438]], "relaxed_in": "r²SCAN+U (U = 2.5 eV on Fe and 1 eV on V)", "starting_structure": "a calculated one from the Materials Project"}, "ground_state": {"method": "r²SCAN+U", "program": "our DFT code", "energy_above_hull_meV_per_atom": 19, "magnetic_order": "ferrimagnetic", "kind_of_order_is_decided_in_this_method": false}, "notes_on_the_results": {"notes": ["The basins leave out 3% of the cell, where the density is under 0.001 electrons per bohr³.", "The remaining notes are on the crystal's structure and ground state.", "The magnetic order is undecided, since the lowest states are too close to rank with confidence."]}, "run_times": {"this_property": ["Our DFT code, r²SCAN+U single point with Bader charges (21 atoms, 160 k-points, spin-polarised): 2.7 min on 16 vCPUs (Intel Xeon)."]}}